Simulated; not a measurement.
{"material": "amorphous Zr₀.₈Y₀.₂O₁.₉ on 4H-SiC", "family": "amorphous insulators on GaN and silicon carbide", "design": {"channel": "4H-SiC", "host": "Zr", "guest": "Y", "share": 0.2, "nitrogen": 0}, "what": "one cell of amorphous Zr₀.₈Y₀.₂O₁.₉", "formula": "Y6Zr24O57", "method": "Quenched from the melt with the learned potential PET-MAD, which also gave the vibrations, and relaxed with its cell in r²SCAN (our DFT code). The gap with vibrations is from one snapshot, so its difference from the gap at rest is noisy. A gap is at Γ. It passes over one filled level for every 20 anions, and up to as many empty ones that are spread over fewer than ten atoms. The optical permittivity is from r²SCAN in VASP.", "check_against_measurements": {"summary": "Barriers for holes were compared with 18 photoemission values from three groups, mostly of simple oxides on GaN. A change of insulator within one group's values was 0.63 eV off, against 1.03 eV for predicting no change, but among the metal oxides alone it was hardly better than predicting no change. Barriers for electrons failed the same check (1.6 eV off, no better than no change), and oxynitrides, the interface's own dipole and the other properties are unchecked.", "properties": {"barrier for holes": {"bar": "missed, with an error in a change of 0.63 eV, where 0.5 was allowed and predicting no change gives 1.03", "least_change_taken_as_resolved": "0.65 eV"}}, "failed": {"barrier for electrons": "an error in a change of 1.63 eV, against a bar of 0.50 and 1.60 for predicting no change"}}, "known_limit": "Against 12 measured cases on GaN and SiC, ten of this method's conduction edges were within about 0.8 eV, as often high as low. MgO's was about 3 eV too low, and that of an oxide of Al and Ti 1.5 eV too high. So a change in the barrier for electrons between insulators was no better than predicting none.", "caveats": ["By our own rule, a cell is partly crystallised if its cations' strongest Bragg peak is over half a perfect crystal's. Glassy ones have 0.15 to 0.4 of it, and some lie between.", "The hybrid's gaps of these glasses can miss those of real films by about 2 eV either way. Silica's is 9.9 eV against a measured 8.9 (Afanas'ev and Stesmans, 2000), and MgO's barriers on GaN are 2.3 eV for holes and 0.1 for electrons, against a measured 1.2 and 2.8 (Supardan and colleagues, 2019)."], "quench_ps": 13.8, "partly_crystallised": false, "density_g_cm3": 5.144, "optical_permittivity_zz": 4.237, "gap_ev": {"r2scan": 4.26, "hse06": 5.342, "dielectric_dependent_pbe0": 5.976, "dielectric_dependent_pbe0_with_vibrations": 5.624}, "cations": {"Y": {"anions_around": 6.333, "median_bond_angstrom": 2.291}, "Zr": {"anions_around": 6.417, "median_bond_angstrom": 2.111}}, "largest_force_left_ev_angstrom": 0.042, "structure_from_learned_potential": {"lattice_angstrom": [[10.552, 0.0, 0.0], [0.0, 10.552, 0.0], [0.0, 0.0, 10.552]], "sites_fractional": [["Y", 0.1116, 0.3022, 0.5179], ["O", 0.9191, 0.5076, 0.0824], ["O", 0.5821, 0.3594, 0.8083], ["Zr", 0.866, 0.0776, 0.4582], ["O", 0.1778, 0.0265, 0.915], ["O", 0.5275, 0.4819, 0.3601], ["O", 0.8108, 0.6978, 0.3918], ["O", 0.7695, 0.4094, 0.6349], ["Zr", 0.333, 0.1036, 0.3142], ["O", 0.7655, 0.2858, 0.9955], ["O", 0.6582, 0.272, 0.2166], ["Zr", 0.3424, 0.4683, 0.3018], ["Zr", 0.8908, 0.8293, 0.2745], ["O", 0.9483, 0.9717, 0.8622], ["Zr", 0.0616, 0.884, 0.0037], ["O", 0.9266, 0.9754, 0.1154], ["O", 0.0571, 0.7344, 0.2219], ["Zr", 0.8326, 0.1022, 0.967], ["Zr", 0.8333, 0.351, 0.1788], ["O", 0.1635, 0.9542, 0.1662], ["Zr", 0.1427, 0.5891, 0.6105], ["Y", 0.6103, 0.9044, 0.834], ["O", 0.7051, 0.099, 0.7987], ["O", 0.5612, 0.7619, 0.3253], ["O", 0.5742, 0.6733, 0.8955], ["Zr", 0.3319, 0.9969, 0.0331], ["O", 0.2145, 0.7219, 0.4802], ["O", 0.5078, 0.2741, 0.5951], ["O", 0.3738, 0.2847, 0.3771], ["Y", 0.2942, 0.8661, 0.6131], ["O", 0.6791, 0.6389, 0.5941], ["O", 0.479, 0.1071, 0.0636], ["Y", 0.6436, 0.8259, 0.5024], ["O", 0.2409, 0.1693, 0.1388], ["O", 0.5218, 0.0939, 0.3462], ["Zr", 0.5726, 0.2762, 0.3878], ["O", 0.2189, 0.7683, 0.0114], ["Zr", 0.9191, 0.8367, 0.7123], ["O", 0.3605, 0.2911, 0.8966], ["O", 0.749, 0.952, 0.346], ["O", 0.8114, 0.9285, 0.5934], ["Zr", 0.3778, 0.351, 0.7123], ["Zr", 0.9471, 0.4007, 0.8704], ["O", 0.675, 0.5184, 0.1084], ["O", 0.3012, 0.5455, 0.9978], ["Zr", 0.8524, 0.5397, 0.5143], ["O", 0.7807, 0.7798, 0.8308], ["O", 0.7924, 0.5187, 0.8542], ["Zr", 0.6266, 0.549, 0.7526], ["O", 0.1086, 0.4342, 0.9574], ["O", 0.1568, 0.1705, 0.369], ["O", 0.0418, 0.4476, 0.714], ["O", 0.9709, 0.2272, 0.0862], ["O", 0.4287, 0.5373, 0.7483], ["O", 0.411, 0.3855, 0.146], ["O", 0.4182, 0.8765, 0.9093], ["O", 0.3867, 0.9192, 0.2035], ["Zr", 0.2338, 0.8097, 0.299], ["Y", 0.5963, 0.9504, 0.2004], ["O", 0.982, 0.7107, 0.9683], ["O", 0.7106, 0.1869, 0.4993], ["Zr", 0.681, 0.246, 0.6826], ["Zr", 0.6596, 0.6043, 0.2776], ["O", 0.5035, 0.8758, 0.6473], ["O", 0.7836, 0.4587, 0.3477], ["Zr", 0.1244, 0.5973, 0.0856], ["Zr", 0.3665, 0.679, 0.8882], ["O", 0.0975, 0.9282, 0.6711], ["O", 0.7526, 0.7588, 0.1524], ["Zr", 0.0847, 0.1007, 0.7531], ["O", 0.0294, 0.4897, 0.4668], ["O", 0.9968, 0.9662, 0.3611], ["O", 0.9791, 0.1558, 0.5904], ["O", 0.9061, 0.2131, 0.3203], ["O", 0.3037, 0.6472, 0.2396], ["Zr", 0.2509, 0.3399, 0.0439], ["O", 0.2679, 0.4442, 0.5658], ["O", 0.9462, 0.2156, 0.8303], ["O", 0.2383, 0.7023, 0.7416], ["Zr", 0.0501, 0.1142, 0.2189], ["Zr", 0.7908, 0.6489, 0.9946], ["Y", 0.5574, 0.3003, 0.0219], ["O", 0.2905, 0.9542, 0.4261], ["O", 0.1709, 0.4395, 0.2032], ["O", 0.224, 0.2134, 0.6828], ["O", 0.6933, 0.9854, 0.0171], ["O", 0.962, 0.6766, 0.6209]]}, "structure_after_r2scan": {"lattice_angstrom": [[10.758, -0.029, 0.058], [-0.029, 10.377, 0.441], [0.058, 0.441, 10.53]], "sites_fractional": [["Y", 0.1458, 0.311, 0.4892], ["O", 0.926, 0.5015, 0.0906], ["O", 0.5921, 0.3449, 0.8143], ["Zr", 0.8741, 0.0862, 0.4472], ["O", 0.177, 0.019, 0.9028], ["O", 0.526, 0.4795, 0.3432], ["O", 0.8106, 0.7051, 0.3969], ["O", 0.7767, 0.416, 0.6462], ["Zr", 0.3283, 0.1262, 0.3035], ["O", 0.784, 0.2648, 0.0206], ["O", 0.6467, 0.2739, 0.223], ["Zr", 0.3578, 0.4757, 0.2565], ["Zr", 0.8818, 0.8437, 0.268], ["O", 0.9437, 0.9706, 0.8545], ["Zr", 0.0588, 0.8798, 0.9978], ["O", 0.9266, 0.991, 0.1016], ["O", 0.0359, 0.7402, 0.2147], ["Zr", 0.8197, 0.0886, 0.9513], ["Zr", 0.8126, 0.363, 0.1913], ["O", 0.1535, 0.9462, 0.1533], ["Zr", 0.1419, 0.5879, 0.6288], ["Y", 0.5987, 0.8953, 0.8355], ["O", 0.7026, 0.0868, 0.7911], ["O", 0.5651, 0.7649, 0.3331], ["O", 0.5741, 0.6657, 0.9026], ["Zr", 0.3253, 0.9861, 0.0301], ["O", 0.1984, 0.7373, 0.493], ["O", 0.5178, 0.2811, 0.5966], ["O", 0.3556, 0.2958, 0.395], ["Y", 0.289, 0.876, 0.6154], ["O", 0.6752, 0.6392, 0.5985], ["O", 0.4804, 0.09, 0.0473], ["Y", 0.6435, 0.8336, 0.5075], ["O", 0.2468, 0.1509, 0.1246], ["O", 0.5099, 0.0955, 0.3496], ["Zr", 0.5603, 0.2736, 0.3947], ["O", 0.2086, 0.7507, 0.0086], ["Zr", 0.9204, 0.8358, 0.7129], ["O", 0.3508, 0.2935, 0.8952], ["O", 0.7467, 0.9658, 0.3366], ["O", 0.8188, 0.9326, 0.5835], ["Zr", 0.381, 0.3503, 0.7099], ["Zr", 0.9601, 0.3958, 0.8999], ["O", 0.6831, 0.5188, 0.1213], ["O", 0.3478, 0.5336, 0.0521], ["Zr", 0.862, 0.5446, 0.5215], ["O", 0.7702, 0.7784, 0.8225], ["O", 0.7962, 0.5092, 0.8719], ["Zr", 0.6327, 0.5441, 0.7646], ["O", 0.1311, 0.4858, 0.9573], ["O", 0.1487, 0.1733, 0.3443], ["O", 0.0477, 0.4473, 0.7397], ["O", 0.0499, 0.2582, 0.0387], ["O", 0.4367, 0.5307, 0.7638], ["O", 0.404, 0.3199, 0.1573], ["O", 0.4107, 0.8609, 0.9127], ["O", 0.3755, 0.9087, 0.2052], ["Zr", 0.2158, 0.8187, 0.3095], ["Y", 0.5833, 0.9529, 0.2033], ["O", 0.9701, 0.7182, 0.9574], ["O", 0.7171, 0.1941, 0.4938], ["Zr", 0.6903, 0.2483, 0.6776], ["Zr", 0.6674, 0.6125, 0.2865], ["O", 0.5007, 0.8808, 0.6461], ["O", 0.784, 0.461, 0.3592], ["Zr", 0.1144, 0.5949, 0.111], ["Zr", 0.3666, 0.6655, 0.8997], ["O", 0.0926, 0.9336, 0.6717], ["O", 0.7555, 0.7541, 0.1532], ["Zr", 0.0751, 0.1108, 0.7434], ["O", 0.034, 0.4912, 0.4807], ["O", 0.9957, 0.9676, 0.3528], ["O", 0.9895, 0.1709, 0.5674], ["O", 0.9078, 0.2122, 0.2831], ["O", 0.2685, 0.6477, 0.2557], ["Zr", 0.2406, 0.3396, 0.038], ["O", 0.2703, 0.4552, 0.5851], ["O", 0.9317, 0.2193, 0.8201], ["O", 0.2466, 0.6961, 0.7473], ["Zr", 0.057, 0.1204, 0.1914], ["Zr", 0.79, 0.6511, 0.9928], ["Y", 0.5556, 0.2845, 0.0251], ["O", 0.2837, 0.9654, 0.4196], ["O", 0.1748, 0.4238, 0.2128], ["O", 0.2284, 0.2092, 0.6736], ["O", 0.686, 0.9681, 0.0169], ["O", 0.9599, 0.6753, 0.6296]]}, "run_times": ["r²SCAN and HSE06 on the channel's crystal in our DFT code (8 atoms): 8 s on 16 vCPUs (Intel Xeon).", "melt, quench and vibrations of the glass with PET-MAD, 6 runs (87 atoms): 726 to 2,023 s each on 4 vCPUs (AMD EPYC, Intel Xeon).", "r²SCAN relaxation of the glass in our DFT code, 6 runs (87 atoms): 100 to 357 s each on 16 vCPUs (AMD EPYC, Intel Xeon).", "levels of the glass in our DFT code, once with HSE06 and twice with dielectric-dependent PBE0, 6 runs (87 atoms): 132 to 382 s each on 16 vCPUs (AMD EPYC).", "melt and quench of the insulator on the channel with PET-MAD, 10 runs (267 atoms): 751 to 1,616 s each on 16 vCPUs (AMD EPYC, Intel Xeon).", "r²SCAN relaxation of the stack in our DFT code, 10 runs (363 atoms): 174 to 287 s each on 16 vCPUs (AMD EPYC, Intel Xeon)."]}